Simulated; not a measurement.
{"formula": "RbCe(SO4)2·H2O", "space_group": "P2_1/c", "property": "orbital make-up of the electronic states", "method": {"name": "r²SCAN+U (U = 1 eV on Ce), with Löwdin's projections of the states", "program": "dft", "known_error": "We haven't tested it with a U on an f shell, and without a U another choice of orbitals often changes a share by 10 to 60% of itself, and typically moves a centre by 0.1 eV, or by 0.3 for an early metal's d and 0.7 for a metal's p."}, "notes": ["The DFT code projects the states on free atoms' orbitals, made orthogonal by Löwdin's method, and our own script averages over energy, so counts and shares are approximate.", "A shell's centre is the mean energy of the middle 80% of its filled states, over all its element's atoms, and its marks are the means around their 10% and 90% points. Its count includes its share of the bonds, so a formally empty shell has one too.", "Energies are from the valence-band top, and states are counted down to −12 eV, or −17 for Rb 4p. A shell may have gaps between its marks, so its centre is a mean and needn't be a level. Weight in a distant band can pull a mark far out, and the centre too.", "The U lowers the filled states of the shell that it acts on and raises the empty ones, so these figures depend on its size.", "The shares of the highest filled and the lowest empty state are means over any states that are degenerate with them. Those within 0.3 eV can differ, since a flatter band nearby can outweigh that state.", "Most metals' empty p shells aren't projected on, so their neighbours' counts and shares take in part of that weight.", "The d shell of Ce is wide enough to take in part of the neighbours' states, so its weight in the filled states can be too high.", "These states are calculated without spin–orbit coupling, which would split Ce 4f and Rb 4p.", "The remaining notes are on the crystal's structure and ground state.", "In our tests on UO₂, CeO₂ and CeF₃, the gap in r²SCAN+U was about 1 to 3 eV too narrow (against the measured gaps in Chen and Kaltsoyannis, J. Phys. Chem. C 126, 11426, 2022; Lukens et al., Chemical Science, 2023; and Itoh et al., Journal of Luminescence, 2009).", "r²SCAN+U can choose the wrong magnetic order, or give one to a crystal that really has none."], "caution": "Some of these results are doubtful; see the notes after them.", "structure": {"cell": {"a": 10.279, "b": 8.631, "c": 10.451, "beta": 118.59}, "sites": [["Rb", "4e", 0.2154, 0.1853, 0.189], ["Ce", "4e", 0.2658, 0.6595, 0.0343], ["H", "4e", 0.2761, 0.5178, 0.4232], ["H", "4e", 0.4023, 0.4951, 0.5825], ["S", "4e", 0.0516, 0.6318, 0.1769], ["S", "4e", 0.4792, 0.6862, 0.8905], ["O", "4e", 0.0546, 0.7447, 0.0709], ["O", "4e", 0.0692, 0.7112, 0.3089], ["O", "4e", 0.0918, 0.0496, 0.3897], ["O", "4e", 0.1779, 0.5239, 0.2141], ["O", "4e", 0.3051, 0.5415, 0.5248], ["O", "4e", 0.3317, 0.6107, 0.8305], ["O", "4e", 0.4084, 0.0795, 0.6086], ["O", "4e", 0.4684, 0.68, 0.2963], ["O", "4e", 0.4807, 0.2389, 0.4609]], "relaxed_in": "r²SCAN+U (U = 1 eV on Ce)", "starting_structure": "a measured one from the Crystallography Open Database"}, "values": {"filled_shells": {"Rb 4p": {"electrons_per_atom": 6.0, "centre_eV": -10.04, "lower_mark_eV": -10.4, "upper_mark_eV": -9.4}, "Ce 5d": {"electrons_per_atom": 1.1, "centre_eV": -5.97, "lower_mark_eV": -9.6, "upper_mark_eV": -2.9}, "Ce 4f": {"electrons_per_atom": 1.2, "centre_eV": -0.19, "lower_mark_eV": -3.2, "upper_mark_eV": 0.0}, "H 1s": {"electrons_per_atom": 0.4, "centre_eV": -8.97, "lower_mark_eV": -10.0, "upper_mark_eV": -6.1}, "S 3p": {"electrons_per_atom": 1.2, "centre_eV": -8.08, "lower_mark_eV": -8.4, "upper_mark_eV": -6.6}, "O 2p": {"electrons_per_atom": 4.9, "centre_eV": -4.92, "lower_mark_eV": -8.8, "upper_mark_eV": -2.5}}, "shares_within_0.3_eV_of_the_valence_band_top_percent": {"Ce 4f": 98, "O 2p": 1}, "shares_within_0.3_eV_of_the_conduction_band_bottom_percent": {"Ce 4f": 98, "O 2p": 1, "Ce 5d": 1}, "shares_of_the_highest_filled_state_percent": {"Ce 4f": 98, "O 2p": 2}, "shares_of_the_lowest_empty_state_percent": {"Ce 4f": 99}, "other_spins_edge_below_the_valence_band_top_eV": 2.25, "other_spins_edge_above_the_conduction_band_bottom_eV": 0.89, "top_and_bottom_have_opposite_spins": false}, "ground_state": {"method": "r²SCAN+U", "program": "dft", "energy_above_hull_meV_per_atom": 0, "magnetic_order": "ferromagnetic", "kind_of_order_is_decided_in_this_method": false}, "notes_on_the_results": {"notes": ["What a shell has below the lowest energy that is counted, as in the 2s bands of N, O and F, is left out, so its count can be short. That limit may run through a band here, so the marks and centres of H 1s may depend on it.", "The highest energy at which Rb 4p holds most of the states is −9.71 eV, and the next band begins 0.15 eV above that.", "The remaining notes are on the crystal's structure and ground state.", "The magnetic order is undecided, since the lowest states are too close to rank with confidence.", "The electrons with a U may settle in several states, and this is the lowest that a search found in this cell."]}, "run_times": {"this_property": ["r²SCAN+U single point with density of states (60 atoms, 3×3×3 k-mesh, 252-point k-mesh for the density of states, spin-polarised): 8.5 min on 16 vCPUs (AMD EPYC)."]}}